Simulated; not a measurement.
{"formula": "Ca8MgGa2", "space_group": "Immm", "property": "magnetic moments under pressure", "method": {"name": "r²SCAN, from cells of slightly less and more volume with the shape and atoms relaxed, at 0 K", "program": "dft", "known_error": "In our tests of r²SCAN on three strongly magnetic metals, the net moment's fall with pressure was within 12% of the measured one in two of them, but three times too small in YFe₂, and in 29 crystals whose d ln m/d ln V was 1 or more, another meta-GGA found no magnetic order in half, and typically differed by a factor of two in the rest."}, "caution": "Some of these results are doubtful; see the notes after them.", "values": {"log_moment_slope_with_log_volume": -2.05, "hydrostatic_bulk_modulus_GPa": 22.8}, "structure": {"cell": {"a": 5.193, "b": 8.868, "c": 15.487}, "sites": [["Ca", "4g", 0, 0.3177, 0], ["Ca", "4i", 0, 0, 0.1458], ["Ca", "8l", 0, 0.2076, 0.3377], ["Mg", "2b", 0, 0.5, 0.5], ["Ga", "4j", 0.5, 0, 0.3062]], "relaxed_in": "r²SCAN", "starting_structure": "a calculated one from the Alexandria database"}, "ground_state": {"method": "r²SCAN", "program": "dft", "energy_above_hull_meV_per_atom": 86, "magnetic_order": "ferromagnetic", "kind_of_order_is_decided_in_this_method": false}, "notes_on_the_results": {"notes": ["With 2% less and more volume (steps of 0.02 in ln V), and the shape and atoms relaxed, in the same magnetic order, the pressure changes by +0.48 and −0.43 GPa, which is a bulk modulus of 22.8 GPa. Each 1% of volume changes a by 0.07%, b by 0.27% and c by 0.66%.", "The integral of the spin density's size, which is 0.08 μB per atom, changes by +3.86% when squeezed and by −4.35% when stretched, so d ln m/d ln V is −2.05. The net moment changes by +0.028 and −0.046 μB per formula unit.", "Its elastic constants didn't settle whether the structure is mechanically stable, and these results are for it with its symmetry kept.", "The remaining notes are on the crystal's structure and ground state.", "The magnetic order is undecided, since the lowest states are too close to rank with confidence. DFT often gives a metal weak moments that the real one lacks, so this one's may not be real."]}, "run_times": {"this_property": ["r²SCAN relaxation in a fixed cell, 8 runs (11 atoms, 240 k-points, spin-polarised): from 50 s (1 step) to 3.8 min (4 steps) on 16 vCPUs (Intel Xeon), summing to 15 min."]}}